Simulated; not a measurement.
{"formula": "Sc3Fe8Al", "space_group": "R3m", "property": "plasma frequency and Fermi velocity", "method": {"name": "r²SCAN", "program": "The DFT code and BoltzTraP2 26.3.1", "known_error": "In our tests on 28 metals, its plasma frequencies missed the measured ones by 13% in the median and were mostly too high, most of all in the magnets Fe and FeSn, at 1.7 and 2.6 times the measured."}, "notes": ["BoltzTraP2 interpolated the bands from 484 irreducible k-points. The sums over the Fermi surface are at 300 K, without spin–orbit coupling. The plasma frequency is Drude's, unscreened. All electrons are taken to have one mean free path λ, which isn't calculated. Correlations that make electrons heavier are left out.", "These are the figures of the magnetic order that is given, and can change much with that order.", "The remaining notes are on the crystal's structure and ground state.", "r²SCAN puts the magnetic metals Cr, Fe and Co too low in energy beside many of their compounds, so one that has been made can seem unstable, most of all where that element is among its competing phases.", "r²SCAN can give a metal moments that are too large, or that the real one lacks, and can choose the wrong order."], "caution": "The crystal's structure or ground state is in some doubt; see the notes after the results.", "values": {"plasma_frequency_eV": 2.13, "rms_fermi_velocity_1e5_m_per_s": 2.07, "resistivity_times_mean_free_path_1e-16_ohm_m2": 24.8, "lowest_plasma_frequency_eV": 1.41, "highest_plasma_frequency_eV": 2.42, "resistivity_times_mean_free_path_along_best_axis_1e-16_ohm_m2": 20.3, "resistivity_times_mean_free_path_along_worst_axis_1e-16_ohm_m2": 44.4}, "structure": {"cell": {"a": 4.939, "c": 24.168}, "sites": [["Sc", "3a", 0, 0, 0], ["Sc", "3a", 0, 0, 0.1265], ["Sc", "3a", 0, 0, 0.504], ["Fe", "3a", 0, 0, 0.3154], ["Fe", "3a", 0, 0, 0.8135], ["Fe", "9b", 0.1647, 0.8353, 0.8979], ["Fe", "9b", 0.1672, 0.8328, 0.3956], ["Al", "3a", 0, 0, 0.6271]], "relaxed_in": "r²SCAN", "starting_structure": "a calculated one, made by putting other elements into a structure from the Materials Project or the Crystallography Open Database and relaxing it with the learned potential PET-OMat"}, "ground_state": {"method": "r²SCAN", "program": "dft", "energy_above_hull_meV_per_atom": 33, "magnetic_order": "antiferromagnetic", "kind_of_order_is_decided_in_this_method": false}, "notes_on_the_results": {"notes": ["The plasma frequency is 2.42 eV in the ab plane and 1.41 along c, with a root mean square of 2.13. On their own k-mesh, these sums have 0.57 states per eV and atom at the Fermi level.", "The resistivity times λ is 20.3 × 10⁻¹⁶ Ω m² in the ab plane and 44.4 along c, with a harmonic mean of 24.8.", "The remaining notes are on the crystal's structure and ground state.", "The magnetic order is undecided, since the lowest states are too close to rank with confidence."]}, "run_times": {"this_property": ["r²SCAN single point with band energies, 11 runs (24 atoms, 256 k-points, spin-polarised): from 49 s (bands at 30 k-points) to 2.6 min (bands at 160 k-points) on 16 vCPUs (AMD EPYC), summing to 23 min.", "BoltzTraP2, band interpolation and Boltzmann transport, 4 runs (24 atoms, 24 bands): from 6 s (30 irreducible k-points) to 8 s (484 irreducible k-points) on 4 vCPUs (AMD EPYC), summing to 27 s.", "Together these used 6.2 vCPU-hours."]}}